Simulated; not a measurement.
{"property": "capture of carriers at a defect's level", "host": "rutile TiO₂", "formula": "TiO2", "space_group": "P4_2/mnm", "defect": "Pt on a site of Ti", "symbol": "Pt_Ti", "level": "(+2/+1)", "series": ["Capture at the levels of Pt_Ti in rutile TiO₂", "Capture at the (+2/+1) level of Pt_Ti in rutile TiO₂, alone and with a neighbouring defect", "Capture at the (+2/+1) level of defects on a site of Ti in rutile TiO₂", "Capture at the (+2/+1) level of Pt on a cation's site, in several hosts"], "method": "Every value is calculated by DFT, and not measured, in our plane-wave PAW DFT code. Each is under its method's name: the screened hybrid HSE06; DD-r²SCAN, which is r²SCAN with a share of 1/ε∞ = 0.143 of unscreened exact exchange; the middle-range hybrid HISS; or plain r²SCAN, whose gap is too narrow. The cell has 144 sites, on r²SCAN's lattice, with one mean-value k-point and smooth cutoffs centred on 510 eV (HSE06 and HISS) and 570 eV (DD-r²SCAN and r²SCAN). Each charge's start came from a search of many sites, shapes and spins in r²SCAN and HSE06. HSE06 relaxed those starts. To find two states that a downhill path joins, one charge's structure is then given the other charge and relaxed. Each method relaxed both states at those spins, and followed each along the line through the minima, with closed shells kept unpolarised. Lower electronic states were searched for at both minima's structures, and not at the other points. The points take a looser SCF tolerance than the default, which moved a test's energy by under 0.2 meV. Where the carrier leaves its orbital on the defect, the difference of the two curves is extended as a straight line. Levels have Kumagai and Oba's correction (Phys. Rev. B 89, 195205), and count from that method's own band edges. The ions beyond the cell are added, as a second vibration that a point charge displaces, to the relaxation energies, Huang–Rhys factors, light, barriers and cross-sections. Cross-sections follow Alkauskas, Yan and Van de Walle (Phys. Rev. B 90, 075202), on each method's anharmonic curves. All take HSE06's electron–phonon coupling with the bands within 26 meV of the edge, uncorrected for the cell's charge, and a point charge's Sommerfeld factor at HSE06's harmonic mean mass. That analysis is by our own code. There is no spin–orbit coupling, dispersion term, vibrational entropy or narrowing of the gap by vibrations.", "lab_check": {"result": "This kind missed most of the marks that were set before it was compared with measurements. Only its levels passed. The figures are HSE06's, mostly for Si, Ge and GaN, and no gate oxide or silicon nitride was checked.", "levels": "Passed in HSE06 and DD-r²SCAN, and missed in the other two. 55 of 57 were found, and missed by 0.13 eV on average (10% of the gap), and by up to 0.67. DD-r²SCAN's missed by 0.13, HISS's by 0.18 and r²SCAN's by 0.28. Differences within a host missed by 0.14 eV, which is 90% of their mean size, though those over 0.2 eV had the right sign in 93% of pairs. The only three in oxides (Ga₂O₃ and ZnO) were all about 0.4 eV too shallow (34 to 71% of their depth). HSE06's gaps of GaN and AlN are 8% too narrow, and the other hybrids' 5 to 16% too wide. Oxides' gaps may be further off.", "relaxation_energies": "Missed. 20 were too large by 0.17 eV on average (53% of the measured mean), as an offset and not a factor, and the other hybrids' were larger still. In GaN about 0.07 eV of that comes from how the measured ones are defined. Changes within a host were good to 28%, and those over 0.1 eV had the right sign in 96% of pairs. Ten phonon energies were 37% too low, largely as they leave out the ions beyond the cell.", "light": "Missed. All 16 energies were too low, by 0.45 eV on average (17%; DD-r²SCAN's missed by 12% and HISS's by 11%) and by up to 1.3 in ZnO, though changes over 0.2 eV within a host all had the right sign. Ten widths in GaN were within 11% on average, but their order was unreliable.", "cross_sections": "Missed badly. 30 of 44 got a value. The 16 that release under three times their relaxation energy were off by a median factor of 10, and by up to 10⁵. The other 14 were off by a median factor of about 6,000, and by up to 10¹⁰ or more, nearly all too low, as were all 7 at attractive centres.", "barriers": "Missed. The cross-sections' own had a value for only 11, which missed by 0.02 eV on average, or as much as their size. Of the 16 classical barriers on the curves, 8 were under 0.1 eV, and the rest were 0.12 to 2.3 eV. So a high barrier or a small cross-section here doesn't show that the real capture is slow."}, "known_error": "A random sample, of 69 levels of 25 defects, was repeated in HSE06 in a cell about twice as large, at one k-point. In gaps over 2 eV the levels moved by 0.3% of the gap on average, the relaxation energies by 1.5% of their mean and the barriers by 5% of theirs. In narrower gaps those were 1.3%, 7% and 27%, the last mostly in a few cases. Cross-sections typically moved under twofold, but at worst by over 10⁵ (in Ge). By the later, fuller set of those repeats, about one in nine distances between the minima, and one in seven Huang–Rhys factors, moved by 10% or more. Searching 26 crossings in all coordinates changed their barriers by about 20% of their mean, and lowered 5 by over 0.1 eV. In a small cell, VASP's HSE06 repeated 172 sums of the two relaxation energies to 0.3% of their mean in the wider gaps, and to 0.5% in the narrower. In one more it ended in another electronic state, and was 55% higher. A barrier that rests on an extended curve is rough. Searching 47 defects again, with three times the random moves, found a state that was over 0.1 eV lower at 5 of their 154 stable charges (3%), all in oxides.", "definitions": "Q is the mass-weighted distance along the straight line from the higher charge's minimum (x = 0) to the lower's (x = 1). A charge's relaxation energy is its energy at the other's structure above its own minimum. Its phonon energy is from the cell's curvature along Q about that minimum, and its Huang–Rhys factor counts the phonons in its relaxation. A barrier on the curves is the least classical energy at which the two states meet, with the carrier at its band's edge. Tunnelling or a crossing off the line can make a real activation energy far lower, and a repulsive centre's field adds to it. Marcus's is (released − λ)²/4λ, for the mean relaxation energy λ, where the two are within twofold. A capture is inverted if it releases more than the final charge's relaxation energy. Light's energies are vertical ones, between the level and that band's edge. They're given where they lie in the gap and both charges keep the carrier on the defect, and don't show that it glows. A width is at half height, for a Gaussian. It takes one vibration along the line for all those in the cell, and so is narrower than they would give wherever soft and stiff ones both take part. A cross-section is for direct capture by many phonons alone, into one final structure, and is the coefficient over √(3kT/m), with the density-of-states mass. It leaves out capture through excited or hydrogen-like states, other vibrations, Auger capture and light, so a real one can be far larger. The carrier is taken to be in its band, though many oxides trap holes by themselves. A host's atom between the sites, with an empty site beside it, has sometimes just swung aside by about 1 Å, with its bonds whole. A small v is a vacancy.", "notes_with_values_in_HSE06_unless_they_name_another_method": ["This host has a very soft polar vibration, so its values depend more than most on the cell and the lattice.", "In this host HSE06 traps a hole with no defect, about 0.23 eV from its band's edge, and an electron about 0.21 eV from its own. So a defect binds one only by as much as its level is deeper than that.", "Some of these results are doubtful; see the notes after them."], "band_gap_eV": {"HSE06": 3.42, "DD-r²SCAN": 3.47, "HISS": 4.16, "r²SCAN": 2.22}, "level_above_valence_band_eV": {"HSE06": 0.53, "DD-r²SCAN": 0.59, "HISS": 0.94, "r²SCAN": 0.1}, "distance_between_the_minima_u½Å": {"HSE06": 2.41, "DD-r²SCAN": 2.31, "HISS": 2.58, "r²SCAN": 1.35}, "longest_move_of_an_atom_Å": {"HSE06": 0.19, "DD-r²SCAN": 0.17, "HISS": 0.23, "r²SCAN": 0.06}, "part_of_each_relaxation_energy_from_ions_beyond_the_cell_eV": 0.26, "states": [{"charge": 2, "net_spin_μB": 2, "structure_in_HSE06": "One Pt lies on a 6-fold site of Ti, with 6 O at 1.91 to 1.97 Å.", "relaxation_is_a_rough_one_from_an_extended_curve_in": "r²SCAN", "relaxation_energy_eV": {"HSE06": 0.72, "DD-r²SCAN": 0.66, "HISS": 0.99, "r²SCAN": 0.47}, "phonon_energy_meV": {"HSE06": 31, "DD-r²SCAN": 30, "HISS": 36, "r²SCAN": 33}, "Huang_Rhys_factor": {"HSE06": 18.0, "DD-r²SCAN": 16.0, "HISS": 23.0, "r²SCAN": 9.1}}, {"charge": 1, "net_spin_μB": 1, "structure_in_HSE06": "One Pt lies on a 6-fold site of Ti, with 6 O at 1.90 to 1.99 Å.", "relaxation_energy_eV": {"HSE06": 0.95, "DD-r²SCAN": 0.91, "HISS": 1.15, "r²SCAN": 0.54}, "phonon_energy_meV": {"HSE06": 34, "DD-r²SCAN": 34, "HISS": 36, "r²SCAN": 36}, "Huang_Rhys_factor": {"HSE06": 23.0, "DD-r²SCAN": 22.0, "HISS": 27.0, "r²SCAN": 10.0}}], "electron_capture": {"reaction": "Pt_Ti(+2) + e⁻ → Pt_Ti(+1)", "centre": "attractive", "energy_released_eV": {"HSE06": 2.89, "DD-r²SCAN": 2.88, "HISS": 3.22, "r²SCAN": 2.12}, "barrier_rests_on_an_extended_curve_in": "HSE06, DD-r²SCAN and HISS", "Marcus's_barrier_eV": {"HSE06": 1.26, "DD-r²SCAN": 1.39, "HISS": 1.08, "r²SCAN": 1.3}, "emitted_light_eV": {"HSE06": 1.94, "DD-r²SCAN": 1.97, "HISS": 2.07, "r²SCAN": 1.58}, "its_width_at_0_K_eV": {"HSE06": 0.5, "DD-r²SCAN": 0.5, "HISS": 0.53, "r²SCAN": 0.44}, "doubts_on_the_cross_section": "In HSE06 the capture releases over three times its relaxation energy, where one vibration gives far too little, and other routes usually take over. The coupling along the line is very weak, as it is where symmetry forbids it, so other vibrations, or a band just past the edge, may carry the capture. An attractive centre often captures much faster through its hydrogen-like states.", "direct_multiphonon_cross_section_at_300_K_cm²": {"HSE06": "under 1e-24", "DD-r²SCAN": "under 1e-24", "HISS": "under 1e-24", "r²SCAN": "under 1e-24"}, "in_HSE06": {"coupling_eV_per_u½Å": 0.0013, "coupling_taken_at": "Pt_Ti(+1)", "Sommerfeld_factor_at_300_K": 1.3}}, "hole_capture": {"reaction": "Pt_Ti(+1) + h⁺ → Pt_Ti(+2)", "centre": "repulsive", "energy_released_eV": {"HSE06": 0.53, "DD-r²SCAN": 0.59, "HISS": 0.94, "r²SCAN": 0.1}, "barrier_rests_on_an_extended_curve_in": "HISS and r²SCAN", "barrier_on_the_curves_eV": {"HSE06": 0.02, "DD-r²SCAN": 0.0, "HISS": 0.01, "r²SCAN": 0.08}, "Marcus's_barrier_eV": {"HSE06": 0.03, "DD-r²SCAN": 0.01, "HISS": 0.0, "r²SCAN": 0.08}, "absorbed_light_that_frees_the_carrier_eV": {"HSE06": 1.48, "DD-r²SCAN": 1.5, "HISS": 2.09, "r²SCAN": 0.63}, "direct_multiphonon_cross_section_at_300_K_cm²": {"HSE06": 1.7e-15, "DD-r²SCAN": 2.6e-15, "HISS": 2e-15, "r²SCAN": 5.7e-17}, "its_range_among_the_hybrids_in_decades": 0.2, "in_HSE06": {"coupling_eV_per_u½Å": 0.012, "coupling_taken_at": "Pt_Ti(+2)", "Sommerfeld_factor_at_300_K": 0.79, "coefficient_at_300_K_cm³_per_s": 1.2e-08, "cross_section_cm²": {"150 K": 2.4e-15, "450 K": 1.4e-15}, "its_activation_energy_near_300_K_eV": -0.01}}, "agreement_between_methods": {"the_level_lies": {"in the gap's lower half": "HSE06, DD-r²SCAN, HISS and r²SCAN"}, "the_lower_barrier_on_the_curves_is": {"the hole's": "HSE06, DD-r²SCAN, HISS and r²SCAN"}, "the_electron's_capture_is": {"inverted": "HSE06, DD-r²SCAN, HISS and r²SCAN"}, "the_hole's_capture_is": {"not inverted": "HSE06, DD-r²SCAN, HISS and r²SCAN"}, "range_of_λ_among_the_hybrids_as_percent_of_its_mean": 31}, "atoms_in_HSE06": {"orbital_that_takes_the_carrier": "By Löwdin's projections at x = 0.5 and one k-point, which can make like atoms differ, it has 39% on O2 (mostly p), 25% on Pt1 (mostly d) and 8% on O3 (mostly p), and 3% on the half of the atoms that is furthest from the defect.", "bonds_and_near_distances_that_change_most_Å_from_+2_to_+1": ["Ti2–O2 2.163 → 1.943", "Ti2–O8 1.850 → 2.025", "Ti1–O2 2.143 → 1.973", "Ti1–O7 1.804 → 1.899", "O2–Pt1 1.907 → 1.994", "Ti3–O9 1.917 → 1.996"], "columns": "atom | place at x = 0, in Å from the defect's middle | move to x = 1, in Å | moments at x = 0 and 1, in μB | Bader charges likewise", "nearest_atoms": ["Pt1 | 0.00 0.00 0.00 | 0.01 0.00 -0.01 | 0.46 0.30 | 1.99 1.92", "O1 | -0.88 0.87 -1.45 | 0.01 -0.01 0.00 | 0.59 0.51 | -0.79 -0.85", "O2 | -0.88 0.88 1.45 | -0.02 0.02 0.07 | 0.58 0.00 | -0.79 -1.10", "O3 | 0.90 -0.90 -1.49 | 0.02 -0.01 -0.03 | 0.05 0.00 | -1.09 -1.11", "O4 | 0.90 -0.90 1.49 | 0.00 0.00 0.00 | 0.05 0.07 | -1.09 -1.10", "O5 | 1.42 1.35 0.00 | 0.00 0.01 0.02 | 0.03 0.02 | -1.10 -1.11", "O6 | -1.36 -1.43 0.00 | -0.01 0.01 0.01 | 0.02 0.02 | -1.11 -1.11", "Ti1 | 0.10 -0.09 3.09 | -0.04 0.11 -0.08 | 0.00 0.00 | 2.45 2.47", "Ti2 | -2.44 2.37 1.47 | 0.13 -0.14 -0.01 | 0.00 0.00 | 2.44 2.46", "Ti3 | -4.53 4.63 2.99 | 0.01 -0.07 -0.04 | 0.00 0.00 | 2.47 2.46"]}, "curves_in_HSE06": {"columns": "x | Q in u½Å | the cell's energy in eV above its own minimum, of Pt_Ti(+2) | of Pt_Ti(+1). Brackets mark a point that the curve leaves out, as one charge's electrons are changing their state there or before it, and a dash one that wasn't obtained.", "points": ["-1.66 | -3.99 | 2.639 | –", "-1.28 | -3.07 | 1.434 | –", "-0.89 | -2.13 | 0.632 | –", "-0.49 | -1.17 | 0.174 | (1.052)", "0.00 | 0.00 | 0.000 | 0.692", "0.25 | 0.60 | 0.038 | 0.398", "0.50 | 1.20 | 0.141 | 0.182", "0.75 | 1.80 | 0.289 | 0.047", "1.00 | 2.41 | 0.464 | 0.000", "1.44 | 3.45 | (0.662) | 0.163", "1.82 | 4.38 | – | 0.636", "2.18 | 5.24 | – | 1.440", "2.52 | 6.07 | – | 2.645"]}, "host_crystal": {"primitive_cell_Å": ["0.0000 0.0000 2.9532", "4.5962 0.0000 0.0000", "0.0000 4.5962 0.0000"], "supercell_matrix": [[3, 0, 2], [-3, 2, 0], [-3, 0, 2]], "nearest_image_Å": 12.8, "means_over_directions_in_r²SCAN": {"optical_permittivity": 7.0, "static_permittivity": 562.0, "mean_longitudinal_optical_phonon_meV": 95}, "masses_of_one_band_and_valley_in_HSE06": {"electron": {"density_of_states": 0.89, "harmonic_mean": 0.84}, "hole": {"density_of_states": 2.6, "harmonic_mean": 2.6}}}, "notes_on_the_results": {"notes_with_values_in_HSE06_unless_they_name_another_method": ["In the search for starts Pt_Ti(+2) had another spin within 0.1 eV, so its spin is undecided.", "In HISS the carrier changes its orbital on the defect between the minima. The curves keep to one orbital, so barriers beyond that change are less sure.", "With no defect, this host traps two holes in HSE06 as an O–O bond, and this level is little deeper than that, if at all. "]}, "run_times": ["HSE06 relaxation and search for lower electronic states in our DFT code, 3 runs (144 atoms): 32 to 43 s each on one H100.", "HSE06 in our DFT code: both charges' relaxations, the points of both curves, and the searches for lower electronic states (144 atoms): 208 s on one H100.", "HSE06 relaxation of the perfect supercell, and band edges in the primitive cell, in our DFT code (144 atoms): 18 s on one H200.", "HSE06 electron–phonon couplings with the band edges in our DFT code (144 atoms): 154 s on one H100.", "DD-r²SCAN in our DFT code: both charges' relaxations, the points of both curves, and the searches for lower electronic states (144 atoms): 276 s on one H100.", "DD-r²SCAN relaxation of the perfect supercell, and band edges in the primitive cell, in our DFT code (144 atoms): 15 s on one H100.", "HISS in our DFT code: both charges' relaxations, the points of both curves, and the searches for lower electronic states (144 atoms): 279 s on one H100.", "HISS relaxation of the perfect supercell, and band edges in the primitive cell, in our DFT code (144 atoms): 29 s on one H100.", "r²SCAN in our DFT code: both charges' relaxations, the points of both curves, and the searches for lower electronic states (144 atoms): 1,584 s on 32 vCPUs (Intel Xeon 6975P-C).", "r²SCAN relaxation of the perfect supercell, and band edges in the primitive cell, in our DFT code (144 atoms): 21 s on 32 vCPUs (AMD EPYC 9755)."]}